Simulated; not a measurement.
{"material": "Zr₂Ga on Ga₂AsSb(001)", "family": "metallic compounds on III–V and II–VI semiconductors", "design": {"semiconductor": "Ga2AsSb", "face": "(001)", "contact": "Zr2Ga"}, "name": "Zr₂Ga on Ga₂AsSb(001)", "semiconductor": "Ga2AsSb", "semiconductor_face": "(001)", "contact": "Zr2Ga", "contact_structure": "relaxed from COD 1524521", "contact_space_group": "I4/mcm", "spin": "none, so any magnetic order is left out", "terminating_element": null, "segregated_element": null, "method": "Periodic cells of alternating semiconductor and contact, each with two interfaces and its own orientation of the contact, which takes the strain. The learned potential PET-MAD chose each cell's endings and arrangement. Our DFT code then relaxed all but the semiconductor's middle in r²SCAN (PAW, 480 eV). A barrier joins r²SCAN's Fermi level to the bulk's HSE06 band edges through the electrostatic potential in that middle, with spin–orbit coupling in the valence edge. It and the interface energy are means of the cell's two interfaces. The interface energy is against the bulk semiconductor and the strained contact, whose strain energy is the learned potential's, at the chemical potentials given, which are in the middle of any range that is left free, and against the pure element for any added atoms. That with no reservoir has each cell at the potentials that favour it least, of those that the two crystals allow with the difference between the two mixed elements held as given. A relaxation has settled once its forces are under 0.12 eV/Å and the next step promises under 0.03 eV, or once they are under 0.35 eV/Å and two steps have gained under 0.03 eV.", "check_against_measurements": {"summary": "This method failed its comparison with measurements on such contacts. Against 47 published barriers of cleanly laid contacts on III–V crystals, nearly all pure metals and two on an antimony-covered face, it was 0.30 eV off (root mean square), and 0.19 eV too low on average. The difference between two contacts on one crystal was 0.22 eV off, which is worse than the 0.17 eV of predicting none, though the difference between two semiconductors under one metal did beat that. These compounds, the ordered alloys and interface energies are unchecked. So these values are this method's, and aren't known to be a real contact's.", "properties": {}}, "notes": ["arsenic's chemical potential is against its layers as r²SCAN relaxed them, which lie much further apart than in grey arsenic", "every interface is clean and at 0 K; the search lets the outer 3 to 4 Å of each crystal mix, which for a reactive metal can take up most or all of the contact, as that may be only 11 Å thick", "the search is short and can miss the lowest arrangement, and the barriers have no image lowering or band bending", "the k-mesh is shifted to leave out the zone's centre, so states at a band's very edge aren't sampled; a negative barrier means that the Fermi level lies in the band, and its size is rough", "VASP supplied the band edges' small steps from the k-mesh to the true extrema, and the spin–orbit shift", "the two mixed elements' chemical potentials differ as the energies of formation of GaAs and GaSb do, or as nearly as the contact allows", "Ga₂AsSb is an ordered crystal, which stands for the alloy with equal parts", "a parent compound's calculated gap is 0.2 to 0.4 eV too narrow, so this crystal's is probably narrower than the real alloy's"], "caution": "Some of these results are doubtful; see the notes after them.", "electron_barrier_eV": -0.01, "hole_barrier_eV": 0.42, "hse06_band_gap_eV": 0.41, "interface_energy_J_per_m2": 0.04, "interface_energy_with_no_reservoir_J_per_m2": 0.18, "values_are": "means over the cells", "cells_without_a_result": 0, "barrier_standard_error_eV": 0.17, "barrier_standard_error_is": "from these cells' scatter", "chemical_potentials_against_the_elements_eV": {"Ga": -0.2, "As": -0.63, "Sb": -0.2, "Zr": -0.71}, "cells": [{"contact_face": "(001)", "contact_strains_percent": [-1.5, -1.5], "area_angstrom2": 87.2, "formula": "As25Ga61Sb20Zr51", "electron_barrier_eV": -0.17, "hole_barrier_eV": 0.58, "interface_energy_J_per_m2": 0.19, "rough_electron_barriers_at_the_semiconductors_upper_and_lower_faces_from_the_field_in_its_middle_eV": [-0.4, 0.06], "depth_of_the_deepest_atom_whose_bonding_differs_from_the_bulks_angstrom": 4.4, "k_mesh": [4, 4, 1], "largest_force_eV_per_angstrom": 0.096, "relaxation_settled": true, "thickest_mixed_layer_angstrom": 1.7, "contact_atoms": 71, "contact_atoms_over_3.6_angstrom_from_the_semiconductors": 48, "structure_from_the_learned_potential": {"lattice_angstrom": [[4.176, 8.351, 0.0], [-8.351, 4.176, 0.0], [0.048, 2.266, 41.275]], "species": ["Zr", "Zr", "Zr", "Zr", "Zr", "Zr", "Zr", "Zr", "Ga", "Ga", "Ga", "Ga", "Zr", "Zr", "Zr", "Zr", "Zr", "Zr", "Zr", "Zr", "Ga", "As", "As", "As", "As", "As", "Ga", "Zr", "Ga", "Ga", "Ga", "Ga", "Sb", "Sb", "Sb", "Sb", "Sb", "Ga", "Ga", "Ga", "Ga", "Ga", "As", "As", "As", "As", "As", "Ga", "Ga", "Ga", "Ga", "Ga", "Sb", "Sb", "Sb", "Sb", "Sb", "Ga", "Ga", "Ga", "Ga", "Ga", "As", "As", "As", "As", "As", "Ga", "Ga", "Ga", "Ga", "Ga", "Sb", "Sb", "Sb", "Sb", "Sb", "Ga", "Ga", "Ga", "Ga", "Ga", "As", "As", "As", "As", "As", "Ga", "Ga", "Ga", "Ga", "Ga", "Sb", "Sb", "Sb", "Sb", "Sb", "Ga", "Ga", "Ga", "Ga", "Ga", "Zr", "Zr", "As", "As", "As", "As", "As", "Zr", "Zr", "Zr", "Zr", "Zr", "Zr", "Zr", "Zr", "Ga", "Ga", "Ga", "Ga", "Zr", "Zr", "Zr", "Zr", "Zr", "Zr", "Zr", "Zr", "Ga", "Ga", "Ga", "Ga", "Zr", "Zr", "Zr", "Zr", "Zr", "Zr", "Zr", "Zr", "Ga", "Ga", "Ga", "Ga", "Zr", "Zr", "Zr", "Zr", "Zr", "Zr", "Zr", "Zr", "Ga", "Ga", "Ga", "Ga"], "cartesian_positions_angstrom": [[-0.132, 2.189, -17.9], [-3.703, 2.409, -17.905], [-3.484, 5.978, -17.881], [0.082, 5.745, -17.899], [-5.728, 8.675, -17.88], [-2.216, 8.519, -17.892], [-6.235, 3.685, -17.874], [2.782, 8.025, -17.864], [-1.805, 4.052, -16.679], [-6.01, 6.178, -16.52], [0.26, 8.257, -16.553], [-3.862, 10.368, -16.388], [1.981, 6.473, -15.278], [-4.198, 7.853, -15.214], [-1.379, 10.072, -15.197], [-4.19, 4.494, -15.2], [-1.45, 6.392, -15.199], [-2.212, 1.711, -15.186], [-7.764, 4.516, -15.12], [0.548, 3.693, -15.128], [0.262, 8.136, -13.852], [-1.801, 4.19, -13.436], [-2.263, 8.154, -13.244], [-6.055, 8.806, -13.283], [2.774, 8.25, -13.152], [-5.933, 3.652, -13.172], [-5.654, 6.213, -13.403], [-3.816, 10.31, -12.958], [-3.779, 2.414, -12.888], [-0.11, 2.152, -12.813], [-2.221, 6.1, -11.77], [2.237, 6.298, -11.357], [-4.539, 6.241, -10.482], [-3.527, 2.125, -10.216], [-0.079, 6.279, -10.222], [-0.593, 2.087, -10.174], [-3.754, 10.418, -10.088], [-4.157, 4.277, -8.759], [-4.186, 8.236, -8.736], [0.037, 8.372, -8.648], [-0.042, 4.183, -8.628], [4.154, 8.339, -8.622], [-6.238, 4.198, -7.328], [2.084, 4.137, -7.321], [2.09, 8.33, -7.234], [-2.122, 4.239, -7.268], [-2.089, 8.351, -7.324], [-2.092, 10.452, -5.931], [-6.259, 6.254, -5.91], [2.084, 6.218, -5.898], [-2.095, 2.116, -5.899], [-2.079, 6.306, -5.89], [-4.176, 2.088, -4.326], [-4.176, 6.264, -4.326], [-4.176, 10.439, -4.326], [0.0, 2.088, -4.326], [0.0, 6.264, -4.326], [-4.176, 4.176, -2.748], [-4.176, 8.351, -2.748], [0.0, 0.0, -2.748], [0.0, 4.176, -2.748], [0.0, 8.351, -2.748], [-6.264, 4.176, -1.374], [2.088, 4.176, -1.374], [2.088, 8.351, -1.374], [-2.088, 4.176, -1.374], [-2.088, 8.351, -1.374], [-2.088, 10.439, 0.0], [-6.264, 6.264, 0.0], [2.088, 6.264, 0.0], [-2.088, 2.088, 0.0], [-2.088, 6.264, 0.0], [-4.176, 2.088, 1.579], [-4.176, 6.264, 1.579], [-4.176, 10.439, 1.579], [0.0, 2.088, 1.579], [0.0, 6.264, 1.579], [-4.176, 4.176, 3.158], [-4.176, 8.351, 3.158], [0.0, 0.0, 3.158], [0.0, 4.176, 3.158], [0.0, 8.351, 3.158], [-6.264, 4.176, 4.531], [2.088, 4.176, 4.531], [2.088, 8.351, 4.531], [-2.088, 4.176, 4.531], [-2.088, 8.351, 4.531], [-2.089, 10.431, 5.93], [-6.273, 6.268, 5.92], [2.118, 6.266, 5.903], [-2.081, 2.085, 5.888], [-2.191, 6.272, 5.801], [-4.139, 2.099, 7.484], [-0.141, 6.189, 7.441], [-0.003, 2.027, 7.489], [-4.116, 6.284, 7.568], [-4.192, 10.366, 7.65], [-4.115, 4.149, 9.112], [0.153, 8.462, 9.157], [-8.087, 4.196, 9.184], [0.164, 3.903, 9.326], [-4.148, 8.242, 9.386], [1.752, 6.1, 9.619], [-1.832, 6.386, 9.944], [-2.029, 3.712, 10.495], [-1.886, 9.085, 10.503], [2.344, 8.496, 10.584], [-6.029, 4.386, 10.568], [-5.77, 8.415, 11.324], [0.026, 4.73, 12.186], [0.045, 8.025, 12.308], [-3.621, 4.64, 12.496], [-3.437, 8.017, 12.522], [-1.409, 1.922, 12.527], [-2.113, 10.857, 12.546], [-6.353, 6.067, 12.602], [2.821, 6.691, 12.628], [-1.7, 6.305, 13.711], [-3.855, 2.151, 13.757], [-8.03, 4.294, 13.86], [-5.955, 8.477, 13.988], [-4.235, 6.563, 15.149], [0.722, 6.155, 15.167], [-1.496, 8.808, 15.16], [-2.003, 3.871, 15.153], [2.002, 8.691, 15.189], [-5.519, 4.044, 15.193], [-4.022, 10.106, 15.22], [0.515, 2.616, 15.227], [-5.928, 8.448, 16.593], [-3.85, 2.184, 16.526], [-1.76, 6.346, 16.544], [-8.023, 4.273, 16.546], [-0.075, 4.51, 17.914], [-2.15, 10.778, 17.937], [-6.18, 5.952, 17.943], [0.087, 8.045, 17.921], [2.663, 6.764, 17.946], [-3.602, 4.66, 17.933], [-3.437, 8.2, 17.938], [-1.366, 1.935, 17.938], [-1.752, 6.351, 19.277], [-8.02, 4.271, 19.294], [-5.938, 8.446, 19.291], [-3.848, 2.176, 19.286], [-4.248, 6.602, 20.626], [2.023, 8.684, 20.634], [-2.005, 3.857, 20.636], [-4.09, 10.135, 20.642], [-1.514, 8.843, 20.634], [0.569, 2.578, 20.644], [0.734, 6.109, 20.644], [-5.537, 4.028, 20.64], [-5.932, 8.443, 22.032], [-3.844, 2.171, 22.011], [-1.764, 6.35, 21.995], [-8.024, 4.274, 22.023]]}, "structure_relaxed_in_r2scan": {"lattice_angstrom": [[4.176, 8.351, 0.0], [-8.351, 4.176, 0.0], [0.048, 2.263, 41.316]], "species": ["Zr", "Zr", "Zr", "Zr", "Zr", "Zr", "Zr", "Zr", "Ga", "Ga", "Ga", "Ga", "Zr", "Zr", "Zr", "Zr", "Zr", "Zr", "Zr", "Zr", "Ga", "As", "As", "As", "As", "As", "Ga", "Zr", "Ga", "Ga", "Ga", "Ga", "Sb", "Sb", "Sb", "Sb", "Sb", "Ga", "Ga", "Ga", "Ga", "Ga", "As", "As", "As", "As", "As", "Ga", "Ga", "Ga", "Ga", "Ga", "Sb", "Sb", "Sb", "Sb", "Sb", "Ga", "Ga", "Ga", "Ga", "Ga", "As", "As", "As", "As", "As", "Ga", "Ga", "Ga", "Ga", "Ga", "Sb", "Sb", "Sb", "Sb", "Sb", "Ga", "Ga", "Ga", "Ga", "Ga", "As", "As", "As", "As", "As", "Ga", "Ga", "Ga", "Ga", "Ga", "Sb", "Sb", "Sb", "Sb", "Sb", "Ga", "Ga", "Ga", "Ga", "Ga", "Zr", "Zr", "As", "As", "As", "As", "As", "Zr", "Zr", "Zr", "Zr", "Zr", "Zr", "Zr", "Zr", "Ga", "Ga", "Ga", "Ga", "Zr", "Zr", "Zr", "Zr", "Zr", "Zr", "Zr", "Zr", "Ga", "Ga", "Ga", "Ga", "Zr", "Zr", "Zr", "Zr", "Zr", "Zr", "Zr", "Zr", "Ga", "Ga", "Ga", "Ga", "Zr", "Zr", "Zr", "Zr", "Zr", "Zr", "Zr", "Zr", "Ga", "Ga", "Ga", "Ga"], "cartesian_positions_angstrom": [[-0.13, 2.22, -17.855], [-3.706, 2.417, -17.856], [-3.5, 5.977, -17.847], [0.06, 5.768, -17.858], [-5.753, 8.691, -17.84], [-2.227, 8.503, -17.848], [-6.204, 3.693, -17.836], [2.778, 8.049, -17.841], [-1.824, 4.074, -16.656], [-6.014, 6.195, -16.485], [0.261, 8.269, -16.523], [-3.875, 10.376, -16.453], [1.994, 6.459, -15.255], [-4.164, 7.917, -15.189], [-1.423, 10.089, -15.174], [-4.207, 4.457, -15.178], [-1.495, 6.44, -15.183], [-2.179, 1.704, -15.179], [-7.785, 4.479, -15.131], [0.549, 3.753, -15.131], [0.252, 8.145, -13.83], [-1.815, 4.2, -13.483], [-2.265, 8.166, -13.17], [-6.018, 8.809, -13.258], [2.79, 8.224, -13.158], [-5.951, 3.667, -13.117], [-5.77, 6.212, -13.607], [-3.808, 10.329, -12.853], [-3.781, 2.4, -12.918], [-0.09, 2.15, -12.872], [-2.282, 6.062, -11.79], [2.213, 6.274, -11.332], [-4.601, 6.22, -10.48], [-3.482, 2.129, -10.24], [-0.109, 6.267, -10.212], [-0.581, 2.087, -10.206], [-3.777, 10.403, -10.006], [-4.128, 4.286, -8.764], [-4.166, 8.172, -8.72], [0.047, 8.379, -8.664], [-0.037, 4.17, -8.622], [4.147, 8.361, -8.603], [-6.225, 4.193, -7.319], [2.094, 4.124, -7.309], [2.083, 8.33, -7.221], [-2.113, 4.23, -7.249], [-2.073, 8.354, -7.308], [-2.094, 10.453, -5.934], [-6.258, 6.246, -5.91], [2.085, 6.207, -5.906], [-2.095, 2.111, -5.903], [-2.072, 6.304, -5.893], [-4.176, 2.088, -4.326], [-4.176, 6.264, -4.326], [-4.176, 10.439, -4.326], [0.0, 2.088, -4.326], [0.0, 6.264, -4.326], [-4.176, 4.176, -2.748], [-4.176, 8.351, -2.748], [0.0, 0.0, -2.748], [0.0, 4.176, -2.748], [0.0, 8.351, -2.748], [-6.264, 4.176, -1.374], [2.088, 4.176, -1.374], [2.088, 8.351, -1.374], [-2.088, 4.176, -1.374], [-2.088, 8.351, -1.374], [-2.088, 10.439, 0.0], [-6.264, 6.264, 0.0], [2.088, 6.264, 0.0], [-2.088, 2.088, 0.0], [-2.088, 6.264, 0.0], [-4.176, 2.088, 1.579], [-4.176, 6.264, 1.579], [-4.176, 10.439, 1.579], [0.0, 2.088, 1.579], [0.0, 6.264, 1.579], [-4.176, 4.176, 3.158], [-4.176, 8.351, 3.158], [0.0, 0.0, 3.158], [0.0, 4.176, 3.158], [0.0, 8.351, 3.158], [-6.264, 4.176, 4.531], [2.088, 4.176, 4.531], [2.088, 8.351, 4.531], [-2.088, 4.176, 4.531], [-2.088, 8.351, 4.531], [-2.082, 10.417, 5.943], [-6.273, 6.274, 5.919], [2.134, 6.271, 5.928], [-2.065, 2.085, 5.895], [-2.196, 6.266, 5.799], [-4.125, 2.053, 7.49], [-0.122, 6.195, 7.368], [0.014, 2.097, 7.51], [-4.123, 6.297, 7.536], [-4.176, 10.304, 7.651], [-4.12, 4.143, 9.055], [0.146, 8.412, 9.166], [-8.076, 4.182, 9.09], [0.044, 3.982, 9.341], [-4.15, 8.174, 9.483], [1.728, 6.119, 9.615], [-1.866, 6.429, 9.888], [-2.104, 3.772, 10.505], [-1.855, 9.131, 10.497], [2.421, 8.494, 10.568], [-6.036, 4.348, 10.497], [-5.848, 8.436, 11.316], [-0.038, 4.725, 12.274], [0.022, 8.053, 12.308], [-3.655, 4.691, 12.513], [-3.444, 8.042, 12.458], [-1.399, 1.939, 12.515], [-2.122, 10.858, 12.537], [-6.371, 6.05, 12.523], [2.792, 6.723, 12.619], [-1.741, 6.349, 13.769], [-3.859, 2.165, 13.759], [-8.032, 4.311, 13.891], [-5.966, 8.472, 13.954], [-4.259, 6.578, 15.132], [0.721, 6.182, 15.135], [-1.526, 8.847, 15.133], [-2.005, 3.874, 15.122], [1.985, 8.691, 15.154], [-5.522, 4.051, 15.166], [-4.037, 10.122, 15.195], [0.499, 2.633, 15.189], [-5.945, 8.466, 16.583], [-3.855, 2.187, 16.538], [-1.761, 6.358, 16.538], [-8.031, 4.288, 16.552], [-0.085, 4.521, 17.96], [-2.171, 10.784, 17.97], [-6.187, 5.965, 17.975], [0.078, 8.049, 17.957], [2.652, 6.774, 17.98], [-3.61, 4.672, 17.967], [-3.451, 8.208, 17.959], [-1.366, 1.948, 17.972], [-1.765, 6.362, 19.314], [-8.028, 4.28, 19.334], [-5.946, 8.456, 19.327], [-3.857, 2.182, 19.323], [-4.26, 6.6, 20.665], [2.009, 8.683, 20.666], [-2.002, 3.864, 20.666], [-4.092, 10.14, 20.674], [-1.537, 8.854, 20.669], [0.56, 2.594, 20.673], [0.726, 6.132, 20.678], [-5.538, 4.039, 20.672], [-5.945, 8.452, 22.069], [-3.853, 2.183, 22.056], [-1.771, 6.354, 22.057], [-8.026, 4.283, 22.075]]}}, {"contact_face": "(101)", "contact_strains_percent": [-3.2, -6.6], "area_angstrom2": 104.6, "formula": "As29Ga75Sb24Zr59", "electron_barrier_eV": 0.16, "hole_barrier_eV": 0.25, "interface_energy_J_per_m2": -0.11, "rough_electron_barriers_at_the_semiconductors_upper_and_lower_faces_from_the_field_in_its_middle_eV": [-0.02, 0.34], "depth_of_the_deepest_atom_whose_bonding_differs_from_the_bulks_angstrom": 4.5, "k_mesh": [4, 2, 1], "largest_force_eV_per_angstrom": 0.076, "relaxation_settled": true, "thickest_mixed_layer_angstrom": 2.8, "contact_atoms": 86, "contact_atoms_over_3.6_angstrom_from_the_semiconductors": 48, "structure_from_the_learned_potential": {"lattice_angstrom": [[8.351, 0.0, 0.0], [0.0, 12.527, 0.0], [2.497, -0.552, 40.074]], "species": ["Zr", "Zr", "Zr", "Zr", "Ga", "Ga", "Ga", "Ga", "Zr", "Zr", "Zr", "Zr", "Ga", "Zr", "Zr", "Ga", "As", "Zr", "Ga", "Zr", "Zr", "Zr", "Zr", "As", "Ga", "As", "As", "As", "Zr", "As", "Zr", "Ga", "Ga", "Ga", "Ga", "Ga", "Sb", "Sb", "Sb", "Sb", "Sb", "Sb", "Ga", "Ga", "Ga", "Ga", "Ga", "Ga", "As", "As", "As", "As", "As", "As", "Ga", "Ga", "Ga", "Ga", "Ga", "Ga", "Sb", "Sb", "Sb", "Sb", "Sb", "Sb", "Ga", "Ga", "Ga", "Ga", "Ga", "Ga", "As", "As", "As", "As", "As", "As", "Ga", "Ga", "Ga", "Ga", "Ga", "Ga", "Sb", "Sb", "Sb", "Sb", "Sb", "Sb", "Ga", "Ga", "Ga", "Ga", "Ga", "Ga", "As", "As", "As", "As", "As", "As", "Ga", "Ga", "Ga", "Ga", "Ga", "Ga", "Sb", "Sb", "Sb", "Sb", "Sb", "Sb", "Ga", "Ga", "Zr", "Ga", "Ga", "Zr", "Ga", "Ga", "As", "As", "As", "As", "Zr", "As", "Zr", "Zr", "Zr", "Zr", "Ga", "Zr", "Ga", "Zr", "Ga", "Ga", "Zr", "Zr", "Zr", "Zr", "Zr", "Ga", "Ga", "Ga", "Ga", "Zr", "Zr", "Zr", "Zr", "Zr", "Zr", "Zr", "Zr", "Ga", "Ga", "Ga", "Ga", "Zr", "Zr", "Zr", "Zr", "Zr", "Zr", "Zr", "Zr", "Ga", "Ga", "Ga", "Ga", "Zr", "Zr", "Zr", "Zr", "Zr", "Zr", "Zr", "Zr", "Ga", "Ga", "Ga", "Ga", "Zr", "Zr", "Zr", "Zr"], "cartesian_positions_angstrom": [[1.503, 4.144, -17.602], [5.584, 7.263, -17.571], [1.434, 10.359, -17.54], [5.596, 1.03, -17.521], [3.028, 0.054, -17.223], [2.997, 6.383, -17.171], [7.188, 9.396, -17.142], [7.237, 3.297, -17.002], [4.621, 10.416, -16.911], [0.516, 1.067, -16.799], [0.438, 7.283, -16.814], [4.669, 4.195, -16.76], [7.137, 11.634, -16.057], [3.178, 2.078, -15.392], [2.952, 8.518, -15.302], [0.698, 3.352, -15.139], [4.673, 6.527, -15.08], [7.082, 5.396, -14.87], [0.416, 9.757, -14.871], [2.358, 11.608, -14.646], [6.581, 2.158, -14.478], [2.311, 5.356, -14.534], [6.403, 8.451, -14.401], [4.548, 10.286, -13.981], [5.047, 0.021, -14.78], [0.615, 7.337, -13.988], [0.923, 1.171, -13.894], [4.521, 3.726, -13.79], [7.651, 11.701, -13.158], [8.089, 4.04, -12.866], [2.195, 3.021, -12.331], [6.297, 6.747, -12.055], [1.948, 10.744, -12.01], [2.014, 5.971, -11.788], [6.07, 9.485, -11.783], [6.551, 1.771, -11.679], [8.181, 10.546, -10.331], [4.227, 6.271, -10.356], [4.22, 2.047, -10.365], [4.016, 10.343, -10.301], [8.267, 6.293, -10.252], [0.329, 2.07, -10.141], [4.23, 4.14, -8.752], [4.194, 12.514, -8.737], [-0.048, 8.373, -8.69], [4.075, 8.293, -8.666], [8.341, 4.183, -8.638], [0.055, 0.029, -8.575], [6.266, 0.011, -7.297], [6.259, 4.185, -7.284], [6.207, 8.376, -7.307], [2.147, 12.49, -7.253], [2.126, 4.194, -7.319], [2.024, 8.35, -7.274], [6.258, 10.456, -5.919], [6.259, 2.102, -5.915], [6.26, 6.276, -5.921], [2.095, 10.421, -5.893], [2.096, 2.106, -5.925], [2.084, 6.25, -5.914], [0.0, 10.439, -4.326], [8.351, 2.088, -4.326], [0.0, 6.264, -4.326], [4.176, 10.439, -4.326], [4.176, 2.088, -4.326], [4.176, 6.264, -4.326], [0.0, 0.0, -2.748], [8.351, 4.176, -2.748], [8.351, 8.351, -2.748], [4.176, 12.527, -2.748], [4.176, 4.176, -2.748], [4.176, 8.351, -2.748], [6.264, 0.0, -1.374], [6.264, 4.176, -1.374], [6.264, 8.351, -1.374], [2.088, 12.527, -1.374], [2.088, 4.176, -1.374], [2.088, 8.351, -1.374], [6.264, 10.439, 0.0], [6.264, 2.088, 0.0], [6.264, 6.264, 0.0], [2.088, 10.439, 0.0], [2.088, 2.088, 0.0], [2.088, 6.264, 0.0], [0.0, 10.439, 1.579], [8.351, 2.088, 1.579], [0.0, 6.264, 1.579], [4.176, 10.439, 1.579], [4.176, 2.088, 1.579], [4.176, 6.264, 1.579], [0.0, 0.0, 3.158], [8.351, 4.176, 3.158], [8.351, 8.351, 3.158], [4.176, 12.527, 3.158], [4.176, 4.176, 3.158], [4.176, 8.351, 3.158], [6.264, 0.0, 4.531], [6.264, 4.176, 4.531], [6.264, 8.351, 4.531], [2.088, 12.527, 4.531], [2.088, 4.176, 4.531], [2.088, 8.351, 4.531], [6.247, 10.467, 5.892], [6.148, 2.082, 5.936], [6.179, 6.256, 5.845], [2.086, 10.455, 5.968], [2.123, 2.057, 5.942], [2.259, 6.244, 5.886], [4.284, 5.129, 7.449], [8.297, 2.257, 7.41], [8.353, 6.666, 7.323], [4.228, 10.61, 7.546], [8.274, 10.55, 7.6], [4.092, 2.164, 7.773], [4.788, 8.297, 8.681], [0.074, 4.446, 8.871], [2.37, 6.639, 9.003], [7.816, 0.258, 9.004], [7.545, 8.586, 9.316], [6.155, 6.096, 9.448], [5.264, 12.4, 9.469], [2.401, 3.857, 9.742], [2.308, 9.368, 9.795], [1.534, 0.465, 10.872], [5.711, 3.69, 10.984], [5.672, 9.895, 11.043], [3.945, 1.724, 11.122], [1.492, 6.708, 11.432], [8.134, 10.999, 11.331], [3.963, 7.923, 11.624], [8.144, 4.748, 11.669], [3.175, 11.026, 11.822], [1.475, 2.701, 12.021], [7.36, 1.635, 11.877], [5.565, 12.222, 12.127], [7.334, 7.925, 12.158], [1.403, 9.061, 12.255], [5.645, 5.898, 12.205], [3.221, 4.784, 12.256], [1.571, 0.396, 13.79], [5.709, 9.894, 13.877], [5.772, 3.52, 13.882], [1.545, 6.773, 14.068], [7.328, 12.141, 13.94], [3.168, 2.624, 13.97], [3.135, 9.052, 14.101], [7.314, 5.808, 14.151], [0.595, 3.559, 14.54], [4.734, 0.469, 14.604], [0.506, 9.919, 14.642], [4.726, 6.737, 14.657], [3.206, 11.123, 16.03], [7.351, 7.967, 15.988], [3.198, 4.787, 15.928], [7.402, 1.678, 15.942], [4.852, 2.608, 16.405], [0.657, 12.036, 16.412], [4.808, 8.906, 16.42], [0.643, 5.716, 16.445], [2.267, 1.711, 16.619], [6.417, 11.142, 16.658], [2.218, 8.026, 16.767], [6.411, 4.855, 16.718], [4.853, 0.446, 18.191], [0.666, 9.861, 18.194], [4.837, 6.711, 18.176], [0.685, 3.544, 18.193], [6.452, 2.701, 18.527], [2.265, 12.138, 18.555], [6.437, 8.965, 18.53], [2.265, 5.809, 18.538], [3.866, 3.577, 18.921], [8.039, 0.47, 18.93], [3.858, 9.872, 18.939], [8.035, 6.708, 18.943], [6.471, 11.121, 20.33], [2.28, 7.982, 20.351], [6.467, 4.851, 20.386], [2.296, 1.745, 20.426], [8.068, 2.622, 20.758], [3.888, 12.016, 20.764], [8.065, 8.88, 20.718], [3.878, 5.76, 20.716], [5.515, 1.71, 21.092], [1.308, 11.112, 21.091], [5.496, 7.97, 21.106], [1.324, 4.824, 21.104]]}, "structure_relaxed_in_r2scan": {"lattice_angstrom": [[8.351, 0.0, 0.0], [0.0, 12.527, 0.0], [2.615, -0.5, 40.072]], "species": ["Zr", "Zr", "Zr", "Zr", "Ga", "Ga", "Ga", "Ga", "Zr", "Zr", "Zr", "Zr", "Ga", "Zr", "Zr", "Ga", "As", "Zr", "Ga", "Zr", "Zr", "Zr", "Zr", "As", "Ga", "As", "As", "As", "Zr", "As", "Zr", "Ga", "Ga", "Ga", "Ga", "Ga", "Sb", "Sb", "Sb", "Sb", "Sb", "Sb", "Ga", "Ga", "Ga", "Ga", "Ga", "Ga", "As", "As", "As", "As", "As", "As", "Ga", "Ga", "Ga", "Ga", "Ga", "Ga", "Sb", "Sb", "Sb", "Sb", "Sb", "Sb", "Ga", "Ga", "Ga", "Ga", "Ga", "Ga", "As", "As", "As", "As", "As", "As", "Ga", "Ga", "Ga", "Ga", "Ga", "Ga", "Sb", "Sb", "Sb", "Sb", "Sb", "Sb", "Ga", "Ga", "Ga", "Ga", "Ga", "Ga", "As", "As", "As", "As", "As", "As", "Ga", "Ga", "Ga", "Ga", "Ga", "Ga", "Sb", "Sb", "Sb", "Sb", "Sb", "Sb", "Ga", "Ga", "Zr", "Ga", "Ga", "Zr", "Ga", "Ga", "As", "As", "As", "As", "Zr", "As", "Zr", "Zr", "Zr", "Zr", "Ga", "Zr", "Ga", "Zr", "Ga", "Ga", "Zr", "Zr", "Zr", "Zr", "Zr", "Ga", "Ga", "Ga", "Ga", "Zr", "Zr", "Zr", "Zr", "Zr", "Zr", "Zr", "Zr", "Ga", "Ga", "Ga", "Ga", "Zr", "Zr", "Zr", "Zr", "Zr", "Zr", "Zr", "Zr", "Ga", "Ga", "Ga", "Ga", "Zr", "Zr", "Zr", "Zr", "Zr", "Zr", "Zr", "Zr", "Ga", "Ga", "Ga", "Ga", "Zr", "Zr", "Zr", "Zr"], "cartesian_positions_angstrom": [[1.517, 4.096, -17.598], [5.591, 7.224, -17.571], [1.431, 10.328, -17.565], [5.596, 1.004, -17.528], [3.028, 0.003, -17.237], [2.99, 6.317, -17.179], [7.182, 9.363, -17.137], [7.236, 3.281, -17.02], [4.615, 10.368, -16.861], [0.521, 1.047, -16.796], [0.421, 7.212, -16.808], [4.648, 4.138, -16.756], [7.115, 11.628, -16.016], [3.183, 2.021, -15.376], [2.898, 8.446, -15.333], [0.707, 3.345, -15.148], [4.683, 6.487, -15.119], [7.089, 5.353, -14.862], [0.41, 9.748, -14.914], [2.336, 11.591, -14.62], [6.544, 2.109, -14.497], [2.315, 5.352, -14.511], [6.392, 8.462, -14.394], [4.425, 10.151, -13.966], [5.027, -0.068, -14.632], [0.599, 7.316, -13.978], [0.897, 1.173, -13.924], [4.525, 3.726, -13.817], [7.758, 11.679, -13.065], [8.066, 3.946, -12.853], [2.242, 3.028, -12.344], [6.243, 6.806, -12.033], [2.013, 10.823, -11.929], [1.928, 5.914, -11.738], [6.11, 9.537, -11.819], [6.581, 1.768, -11.696], [8.224, 10.564, -10.277], [4.182, 6.276, -10.356], [4.262, 2.07, -10.38], [4.076, 10.39, -10.292], [8.19, 6.328, -10.238], [0.376, 2.076, -10.177], [4.216, 4.144, -8.746], [4.209, 12.558, -8.733], [-0.038, 8.387, -8.666], [4.082, 8.312, -8.679], [8.318, 4.182, -8.67], [0.083, 0.068, -8.563], [6.277, 0.02, -7.298], [6.252, 4.191, -7.284], [6.21, 8.393, -7.306], [2.17, 12.502, -7.247], [2.107, 4.203, -7.332], [2.04, 8.363, -7.268], [6.258, 10.463, -5.916], [6.257, 2.102, -5.914], [6.261, 6.289, -5.925], [2.099, 10.434, -5.889], [2.097, 2.116, -5.928], [2.084, 6.251, -5.916], [0.0, 10.439, -4.326], [8.351, 2.088, -4.326], [0.0, 6.264, -4.326], [4.176, 10.439, -4.326], [4.176, 2.088, -4.326], [4.176, 6.264, -4.326], [0.0, 0.0, -2.748], [8.351, 4.176, -2.748], [8.351, 8.351, -2.748], [4.176, 12.527, -2.748], [4.176, 4.176, -2.748], [4.176, 8.351, -2.748], [6.264, 0.0, -1.374], [6.264, 4.176, -1.374], [6.264, 8.351, -1.374], [2.088, 12.527, -1.374], [2.088, 4.176, -1.374], [2.088, 8.351, -1.374], [6.264, 10.439, 0.0], [6.264, 2.088, 0.0], [6.264, 6.264, 0.0], [2.088, 10.439, 0.0], [2.088, 2.088, 0.0], [2.088, 6.264, 0.0], [0.0, 10.439, 1.579], [8.351, 2.088, 1.579], [0.0, 6.264, 1.579], [4.176, 10.439, 1.579], [4.176, 2.088, 1.579], [4.176, 6.264, 1.579], [0.0, 0.0, 3.158], [8.351, 4.176, 3.158], [8.351, 8.351, 3.158], [4.176, 12.527, 3.158], [4.176, 4.176, 3.158], [4.176, 8.351, 3.158], [6.264, 0.0, 4.531], [6.264, 4.176, 4.531], [6.264, 8.351, 4.531], [2.088, 12.527, 4.531], [2.088, 4.176, 4.531], [2.088, 8.351, 4.531], [6.28, 10.465, 5.876], [6.123, 2.085, 5.958], [6.169, 6.259, 5.832], [2.08, 10.462, 6.001], [2.112, 2.048, 5.966], [2.232, 6.24, 5.85], [4.25, 5.277, 7.44], [8.272, 2.215, 7.421], [8.341, 6.605, 7.307], [4.268, 10.541, 7.509], [8.269, 10.54, 7.616], [4.074, 2.233, 7.773], [4.72, 8.258, 8.74], [0.044, 4.372, 8.873], [2.278, 6.637, 9.067], [7.679, 0.237, 9.014], [7.473, 8.598, 9.34], [6.194, 6.099, 9.478], [5.115, 12.379, 9.399], [2.384, 3.904, 9.747], [2.302, 9.365, 9.817], [1.48, 0.492, 10.91], [5.705, 3.685, 11.006], [5.633, 9.889, 11.121], [3.915, 1.749, 11.071], [1.495, 6.703, 11.486], [8.059, 11.026, 11.349], [3.929, 7.938, 11.667], [8.13, 4.788, 11.652], [3.12, 11.034, 11.789], [1.434, 2.727, 12.022], [7.339, 1.642, 11.928], [5.506, 12.248, 12.122], [7.303, 7.909, 12.225], [1.354, 9.097, 12.258], [5.612, 5.902, 12.223], [3.228, 4.76, 12.236], [1.56, 0.373, 13.801], [5.672, 9.905, 13.904], [5.747, 3.512, 13.897], [1.517, 6.782, 14.063], [7.3, 12.152, 13.947], [3.128, 2.62, 13.997], [3.084, 9.09, 14.134], [7.28, 5.802, 14.172], [0.572, 3.581, 14.572], [4.709, 0.489, 14.634], [0.446, 9.953, 14.647], [4.7, 6.78, 14.687], [3.22, 11.131, 16.061], [7.346, 7.968, 15.971], [3.21, 4.799, 15.909], [7.39, 1.662, 15.9], [4.867, 2.627, 16.42], [0.682, 12.06, 16.432], [4.824, 8.936, 16.446], [0.657, 5.747, 16.459], [2.287, 1.727, 16.668], [6.436, 11.169, 16.692], [2.229, 8.049, 16.787], [6.429, 4.867, 16.728], [4.884, 0.457, 18.183], [0.699, 9.879, 18.211], [4.866, 6.737, 18.181], [0.725, 3.576, 18.211], [6.495, 2.692, 18.52], [2.301, 12.141, 18.569], [6.472, 8.974, 18.535], [2.304, 5.817, 18.522], [3.918, 3.603, 18.912], [8.095, 0.493, 18.968], [3.898, 9.894, 18.96], [8.09, 6.735, 18.969], [6.558, 11.123, 20.348], [2.346, 7.979, 20.331], [6.55, 4.855, 20.363], [2.375, 1.761, 20.399], [8.157, 2.652, 20.759], [3.983, 12.058, 20.764], [8.148, 8.913, 20.732], [3.961, 5.773, 20.715], [5.617, 1.73, 21.125], [1.408, 11.14, 21.118], [5.591, 7.978, 21.129], [1.407, 4.854, 21.092]]}}], "notes_on_the_results": {"notes": ["at electron barriers under 0.19 eV the Fermi level is inside r²SCAN's own conduction band, whose electrons may hold the barrier up", "in all of its cells the two crystals have mixed, so the interface isn't abrupt: the barrier there is that of the mixed layer found, and not of the contact's own crystal and face, and the interface energy includes the heat of that reaction, as far as this thin cell and short search let it go", "the search could add or remove atoms at the chemical potentials given, as if from a reservoir, and the interface energy includes what that gained; had the two crystals been their only source, with pure elements left over or the alloy's proportions shifted, the same cells would give 0.18 J/m², or less if those elements reacted in turn", "along (001) this ordered alloy is a stack of pure planes, and the search tried only three of each face's four endings, so which parent compound's layer meets the contact, and a surplus of up to a plane, may come from that limit or from only a slight preference"]}, "run_times": ["structure search with the learned potential PET-MAD, 3 runs (157 to 187 atoms): 591 to 1,031 s each on 16 vCPUs (AMD EPYC, Intel Xeon).", "r²SCAN relaxation in our DFT code (157 atoms): 299 s on 16 vCPUs (AMD EPYC).", "r²SCAN single point in our DFT code (157 atoms): 536 s on 60 vCPUs (AMD EPYC).", "r²SCAN relaxation in our DFT code (187 atoms): 420 s on 60 vCPUs (Intel Xeon).", "r²SCAN single point in our DFT code (187 atoms): 224 s on 60 vCPUs (AMD EPYC)."]}